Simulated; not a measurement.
{"title": "Selective deposition: the packing of a layer of SiMe₂(NMe₂)₂ [bis(dimethylamino)dimethylsilane] on bare Ru(0001)", "series": [{"series": "Selective deposition: a layer of SiMe₂(NMe₂)₂ [bis(dimethylamino)dimethylsilane] on each surface", "what_changes": "the surface"}, {"series": "Selective deposition: a layer of each inhibitor on bare Ru(0001)", "what_changes": "the inhibitor"}], "layer": "a layer of SiC₆H₁₇N₂ from SiMe₂(NMe₂)₂, held by C–Ru and N–Ru bonds", "equation": "SiMe₂(NMe₂)₂ → SiC₆H₁₇N₂* + ½ H₂", "notation": "A star marks what is bound to the surface.", "method": {"slab": "The slab was cut from the bulk crystal, with 4 atomic layers. The lowest 2 are held at the bulk's places. Its pattern was then repeated in a wider cell. For this record DFT relaxed all but the 50 held atoms of the slab's 100 (Ru₁₀₀), in a periodic cell of 13.49 by 13.49 Å at 120° (1.57 nm²) that is 25 Å high.", "dft": "Plane-wave PAW DFT, with a cutoff of 510 eV (around which the plane waves fade out), a 2×2 mesh of k-points shifted from Γ by 0.5 and 0.5 of a step, Gaussian smearing of 0.2 eV and a dipole correction. Each gas is one molecule in a box, at the same cutoff. Structures were converged on r²SCAN+rVV10's own forces, nearly always to 0.04 eV/Å, and to 0.1 unless a doubt says otherwise, by our optimiser, in which a learned potential only chooses the next point. Each energy is then a single point with a search for lower electronic states, magnetic ones included. The values in optB88-vdW, rev-vdW-DF2 and RPBE are such single points on r²SCAN+rVV10's structures, and not those methods' own minima or saddles. RPBE has no dispersion term, so can put a state that dispersion binds, as it does a large adsorbed molecule, far too high.", "form": "Its form is the product of a first reaction on the clean face: scission of one of its C–H bonds. Our rule on r²SCAN+rVV10's rates picked it as the likeliest to last, of the forms that were calculated. The hydrogen that it leaves on the face is taken to go as H₂, with no barrier calculated. The fragment may well go on to lose more, which this layer leaves out.", "search": "Molecules were added one at a time, from 405 starts in all, which the potential PET-MAD (PET-MAD-S 1.6, learned from r²SCAN without spin), with D3(BJ) added, relaxed and ranked. The molecules could change their sites, and evenly spaced starts were tried too. The best were also annealed from 450 K with a second learned potential. At each listed coverage DFT took a few steps from the best few of each search, and relaxed the lowest. A lower packing may exist."}, "known_errors": ["This method's transition states missed our check against measurements: r²SCAN+rVV10 put 18 of 19, mostly of small molecules on silicon and metals, lower against the gas than experiments do, and was off by 0.38 eV on average (76% of their mean size, or 3.7 decades in a rate at 250 °C), and rev-vdW-DF2 by 0.30 eV (59%). A second check judged r²SCAN+rVV10's mean errors by pass marks that we fixed beforehand. Its measurements are mostly of small molecules, and its desorptions mostly of weakly bound ones, near 200 K. The 55 free-energy barriers to desorption from metals were 22% off, mostly too high, which passes, but is no better than guessing one value for all (rev-vdW-DF2 was 30% off, mostly too low, and misses). Without Au and Ag r²SCAN+rVV10's error is 32%, which would miss. The 31 on bare oxides and graphite were 18% off, which passes (rev-vdW-DF2 was 29% off, and misses). The 20 prefactors of desorption were 1.5 decades off, mostly too high, which only just passes, but is no better than guessing one value for all. The 16 free-energy barriers to a first reaction on metals were 26% off, mostly too low, which misses (rev-vdW-DF2 was 26% off, mostly too low, and misses). The 14 free-energy barriers to a layer's decomposition on metals were 51% off, mostly too high, which misses, and is no better than guessing one value for all (rev-vdW-DF2 was 50% off, and misses). The worst was four times too high, in a perfect layer that left its fragments no free site, and 3 more layers gave no value. The 10 chances that a precursor reacts at a collision were 4.2 decades off, too high in 8, which misses, and is no better than guessing one value for all (rev-vdW-DF2 was 4.0 decades off, too high in 8, and misses). About half of those references are our estimates from the dose that saturates a face, whereas the calculation is for its best site. The 12 chances that H₂ or CH₄ reacts at a collision with a metal were 1.6 decades off, too high in 12, which passes (rev-vdW-DF2 was 1.0 decades off, too high in 10, and passes). The 43 full layers' densities were 27% off, which misses. On metals the outcome was right for 42 of 43 molecules that react on heating, and 18 of 27 that leave whole, which misses. Another 5 of its slowest cases hadn't ended. No rate was checked for a precursor of Mo, Ru or Hf, on a native oxide, or for any precursor on a layer.", "Of 30 random early layers that were searched again, twice as hard and from another seed, 28 (nine on conductors) were compared in r²SCAN+rVV10, as the other two had since been given another form. The full layer's count changed in 10 (36%), by one molecule in seven and by two in three, so its density is rough. At the same coverage the mean energy of adding moved by 0.05 eV on average (4% of its mean size), either way. The first molecule's moved by over 0.1 eV in five, and by 0.69 eV (32%) at most.", "Every molecule takes one form, that of the first on the clean face, and counts only if it lies about as close to the face as that. Later reactions, such as further bonds to the face or cross-links, are left out, as are the barriers to adding each molecule. The cell holds a whole number of molecules, so the density comes in steps of 0.63 per nm². A real layer has disorder and gaps that so small a cell can't show.", "Energies are electronic ones, extrapolated to no smearing, with no zero-point, thermal or entropy terms and no spin–orbit coupling. They hold for this slab and coverage, and the slab's size wasn't varied for this case.", "These are calculated steps on ideal slabs, and no forecast of whether or where a film grows, even where the methods agree. A rule that we built on such steps called 22 of 50 published cases of selective deposition rightly (44%), where always saying “no selectivity” gets 25."], "coverages": {"about": "An energy of adding is the equation's, for each molecule that was added since the row before, and is negative where that is favourable. Heights are those of each molecule's top atom above the clean face's four highest heavy atoms. The hidden share and the widest opening (a circle's diameter) are of the molecules' van der Waals spheres, seen from straight above. The spacing is the mean distance to the nearest molecule's foot. Charges are Bader's, for each molecule's largest fragment. All but the energies are r²SCAN+rVV10's.", "in_order": [{"molecules": 0, "per_nm2": 0.0, "dipole_e_Å": 0.04, "work_function_eV": 5.14}, {"molecules": 1, "per_nm2": 0.6, "energy_of_adding_eV": {"r²SCAN+rVV10": -2.2, "rev-vdW-DF2": -1.79, "optB88-vdW": -1.77, "RPBE": 0.79}, "bonds_to_the_face": {"C–Ru": {"for_each_molecule": 1.0, "mean_Å": 2.15}, "N–Ru": {"for_each_molecule": 2.0, "mean_Å": 2.25}}, "heights_Å": [5.2], "spacing_Å": 13.5, "hidden_share": 0.34, "widest_opening_Å": 7.4, "charge_e": -0.2, "dipole_e_Å": 1.18, "work_function_eV": 3.82}, {"molecules": 2, "per_nm2": 1.3, "bonds_to_the_face": {"C–Ru": {"for_each_molecule": 1.0, "mean_Å": 2.16}, "N–Ru": {"for_each_molecule": 2.0, "mean_Å": 2.29}}, "heights_Å": [5.2, 5.2], "spacing_Å": 7.0, "hidden_share": 0.66, "widest_opening_Å": 5.4, "charge_e": -0.3, "dipole_e_Å": 1.83, "work_function_eV": 3.05}, {"molecules": 3, "per_nm2": 1.9, "is": "the full layer", "bonds_to_the_face": {"C–Ru": {"for_each_molecule": 1.7, "mean_Å": 2.22}, "N–Ru": {"for_each_molecule": 1.3, "mean_Å": 2.29}}, "heights_Å": [5.2, 5.2, 6.1], "spacing_Å": 6.6, "hidden_share": 0.93, "widest_opening_Å": 1.3, "charge_e": -0.36, "dipole_e_Å": 1.9, "work_function_eV": 2.97}, {"molecules": 4, "per_nm2": 2.5, "is": "one more than the full layer", "bonds_to_the_face": {"C–Ru": {"for_each_molecule": 1.8, "mean_Å": 2.29}, "N–Ru": {"for_each_molecule": 0.8, "mean_Å": 2.29}}, "heights_Å": [5.2, 5.5, 6.3, 6.7], "spacing_Å": 4.9, "hidden_share": 0.99, "widest_opening_Å": 0.7, "charge_e": -0.38, "dipole_e_Å": 1.82, "work_function_eV": 3.04}]}, "full_layer": {"criterion": "By our own criterion the layer is full once further molecules would each gain over 1.5 eV less than the first, on average. That is, roughly and within bounds of our own, how much more weakly a molecule could bind and still be taken up and stay at 200 °C.", "molecules": 3, "per_nm2": 1.9, "count_by_each_method_among_the_listed_coverages": {"r²SCAN+rVV10": 3, "rev-vdW-DF2": 3, "optB88-vdW": 3, "RPBE": 3}}, "values": [{"quantity": "the energy of adding the first molecule", "eV": {"r²SCAN+rVV10": -2.2, "rev-vdW-DF2": -1.79, "optB88-vdW": -1.77, "RPBE": 0.79}, "agreement": "The slab's 3 methods with dispersion agree on the sign, and span 0.43 eV, or 20% of r²SCAN+rVV10's value. RPBE, without dispersion, has the opposite sign to r²SCAN+rVV10."}, {"quantity": "the mean energy of adding a molecule, up to the full layer", "eV": {"r²SCAN+rVV10": -1.46, "rev-vdW-DF2": -1.12, "optB88-vdW": -1.17, "RPBE": 1.39}, "agreement": "The slab's 3 methods with dispersion agree on the sign, and span 0.34 eV, or 23% of r²SCAN+rVV10's value. RPBE, without dispersion, has the opposite sign to r²SCAN+rVV10."}], "notes": ["On a 3×3 mesh of k-points, r²SCAN+rVV10 moves the first molecule's energy by +0.01 eV (1%).", "On a 3×3 mesh of k-points, r²SCAN+rVV10 moves the full layer's mean energy by +0.02 eV (1%)."], "structure": {"about": "The full layer as r²SCAN+rVV10 relaxed it, in Å, without the hydrogens on carbon. The vacuum lies along +z.", "cell_in_the_plane": [[13.49, 0.0], [-6.74, 11.68]], "molecules": ["Si 5.36 4.77 15.19; C 5.41 4.71 17.07; C 3.83 5.48 14.51; C 6.96 2.54 14.98; N 5.63 3.07 14.65; C 4.66 2.16 15.31; C 8.03 5.61 15.37; N 6.73 5.82 14.68; C 6.37 7.22 15.00", "Si -1.47 2.31 15.18; C -1.41 2.27 17.07; C -2.94 3.13 14.52; C -0.31 -0.24 15.19; N -1.41 0.59 14.65; C -2.65 -0.05 15.12; C 1.23 2.78 15.27; N -0.03 3.24 14.66; C -0.19 4.64 15.09", "Si -1.24 9.13 15.82; C -1.74 7.58 16.77; C -1.39 8.66 13.99; C 0.87 10.88 16.08; N 0.37 9.54 16.28; C 1.42 8.54 16.23; C -2.17 10.88 17.69; N -2.26 10.44 16.31; C -3.61 10.53 15.81"], "atoms_of_the_face_that_they_are_bonded_to": "Ru 12.13 0.73 12.37; Ru 10.75 3.12 12.36; Ru 5.40 3.09 12.38; Ru 0.02 3.12 12.38; Ru 6.77 5.50 12.39; Ru 4.01 5.46 12.36; Ru 0.00 7.79 12.32; Ru -2.71 7.79 12.32; Ru -1.35 10.12 12.42"}, "run_times": ["search for a layer's packing with the learned potential PET-MAD and D3(BJ), 5 runs (126 to 230 atoms): 367 to 1,101 s each on 32 vCPUs (AMD EPYC, Intel Xeon).", "r²SCAN+rVV10 relaxation, with the learned potential PET-MAD choosing the steps, 3 runs (100 to 152 atoms): 84 to 362 s each on 16 vCPUs (AMD EPYC, Intel Xeon).", "r²SCAN+rVV10 single point, with a search for lower electronic states, 7 runs (100 to 204 atoms): 1,199 to 2,145 s each on 16 vCPUs (AMD EPYC).", "anneals by molecular dynamics, and relaxations with a learned potential, and not DFT, 4 runs (126 to 204 atoms): 143 to 158 s each on one shared H100.", "r²SCAN+rVV10 start of a relaxation, with the learned potential PET-MAD choosing the steps, 19 runs (126 to 204 atoms): 127 to 498 s each on 16 vCPUs (AMD EPYC, Intel Xeon).", "r²SCAN+rVV10 relaxation of a molecule in the DFT code, with the learned potential PET-MAD choosing the steps, 2 runs (2 to 27 atoms): 13 to 38 s each on 8 vCPUs (AMD EPYC).", "r²SCAN+rVV10 single point of a molecule in the DFT code, with a search for lower electronic states, 2 runs (2 to 27 atoms): 14 to 45 s each on 8 vCPUs (AMD EPYC).", "search for a layer's weakest molecule with the learned potential PET-MAD and D3(BJ) (178 atoms): 52 s on 16 vCPUs (AMD EPYC).", "rev-vdW-DF2 single point, with a search for lower electronic states, 5 runs (100 to 204 atoms): 384 to 904 s each on 16 vCPUs (AMD EPYC).", "optB88-vdW single point, with a search for lower electronic states, 5 runs (100 to 204 atoms): 578 to 853 s each on 16 vCPUs (AMD EPYC).", "RPBE single point, with a search for lower electronic states, 5 runs (100 to 204 atoms): 387 to 913 s each on 16 vCPUs (AMD EPYC).", "rev-vdW-DF2 single point of a molecule in the DFT code, with a search for lower electronic states, 2 runs (2 to 27 atoms): 14 to 41 s each on 8 vCPUs (AMD EPYC).", "optB88-vdW single point of a molecule in the DFT code, with a search for lower electronic states, 2 runs (2 to 27 atoms): 14 to 44 s each on 8 vCPUs (AMD EPYC).", "RPBE single point of a molecule in the DFT code, with a search for lower electronic states, 2 runs (2 to 27 atoms): 7 to 24 s each on 8 vCPUs (AMD EPYC).", "r²SCAN+rVV10 single point, with a search for lower electronic states, 3 runs (100 to 178 atoms): 806 to 1,952 s each on 32 vCPUs (AMD EPYC, Intel Xeon)."]}